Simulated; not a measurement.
{"material": "ZrO2 with La on 6.25% of the cation sites and compensating vacancies on 1.56% of the O sites, as a (001) film at -2% biaxial strain", "series": ["Fluorite oxides with 2 La on cation sites and 1 anion vacancy, in a cell of 32 formula units, as a (001) film at -2% strain: the host changes", "ZrO2 with 2 X on cation sites and 1 anion vacancy, in a cell of 32 formula units, as a (001) film at -2% strain: the element X changes", "ZrO2 with 2 La on cation sites and 1 anion vacancy, in a cell of 32 formula units, as a (001) film: the strain changes", "ZrO2 with 2n La on cation sites and n anion vacancies, in a cell of 32 formula units, as a (001) film at -2% strain: the number n changes"], "method": "Plane-wave PAW DFT in our DFT code, with static nuclei, in a neutral periodic cell of 32 formula units, Zr30La2O63. Structures were searched with the learned potential PET-MAD, which also proposed the steps, and relaxed on r²SCAN+rVV10's forces at the k-point (¼, ¼, ¼). Values in r²SCAN, PBEsol and LDA are each relaxed again in that functional, on its own lattice, and HSE06's are single points on the r²SCAN+rVV10 structures. Energies, gaps and charges are taken on four k-points that include Γ, after a search for lower electronic states, which also tries spin in the main method, and in the others if the gap is narrow. A gap is between the last filled and the first empty level there, a defect's included. The smooth cutoff is centred at 570 eV, or 510 eV in HSE06. The film is a bulk cell with no surfaces, whose plane is held at this strain from the same composition's stress-free polar phase (positive is tensile). It can stretch and shear out of that plane. The polar phase's long axis is a, its polar and spacer layers alternate along b, and its polar axis is c. Space groups are those of the pure oxides. Each phase was tested for a plateau by relaxing its atoms further, towards 0.001 eV/Å, and then its cell if they moved, and any fall of over 0.5 meV per formula unit was kept. The cations are in one fixed quasi-random arrangement. Coordinations are Hoppe's effective ones, with their weighted bond lengths. PET-MAD tried each compensating vacancy or guest anion on each site in turn, separately in each stress-free phase. The search for the tetragonal phase leans against forms in which Hf and Zr lose their eighth bond, and of two searches for a sevenfold phase, one that keeps it whole is preferred to one that half collapses. Each rival phase is clamped to the same plane, in the lowest of the orientations that fit it best. The polar phase has the film's named orientation, and is listed again in its own lowest one, which is the fair match for its rivals. Lattices are in the first one's axes. The orientations that are tried follow the pure phase's shape and symmetry, so with dopants or vacancies an untried one can lie lower. The other methods keep the main one's orientations, which needn't be their lowest, as the functionals differ in how far they favour a denser one. A phase that wasn't found may last in an orientation that fits less well. Two cells' levels are lined up by the mean electrostatic potential at their O atoms. There is no vibrational, surface or interface energy.", "known_errors": ["The checks against measurements give mean differences, for r²SCAN+rVV10 unless another method is named. Our marks were set beforehand. A value's is in brackets, and changes between compositions or stresses have to be within 50% of their size, with 80% going the right way.", "The polar phase's lattice constants, against measured ones of HfO2 with Ce, Y or Zr and of ZrO2: 0.6% off on 16 values (mark 1%). This met our marks.", "The HSE06 gap, against a film of Hf0.5Zr0.5O2: 6% too high on 1 value (mark 10%). This met our marks.", "The tetragonal phase's energy over the monoclinic's at 0 K, against the heats of that change in hot HfO2 and ZrO2: 28% too high on 2 values (mark 30%); the change is 98% off. This missed our marks.", "Whether the dopants with which one lab found a high remanent polarisation (Y, La, Sr, Ba, Nd, Sm and Er) favour polar over monoclinic HfO2, at 6.25%, more than those with a low one (Al, Ga, In, Mg, Co and Ni): 42 of 42 pairs go the right way. This met our marks. The order within either group wasn't tested.", "Which way HfO2's phases move with more Y, Sr, Ba, Mg or Ce, against experiment: 5 of 6 go the right way. This met our marks. The wrong one is Mg's.", "Other dopants weren't checked, nor the effects of vacancies or strain.", "VASP's r²SCAN+rVV10 differs by 6% on 23 energies (of 36 meV per formula unit on average).", "In undoped crystals, on 33 energies (of 47 meV per formula unit on average), the differences from the RPA are 6% for r²SCAN+rVV10, 33% for r²SCAN, 13% for PBEsol, 35% for LDA and 50% for HSE06.", "A doped cell's stress-free phases are searched twice, the second time harder. So a lower form may remain.", "Another quasi-random arrangement of the dopants changed 84 energies between phases by 24% on average, and 28 meV per formula unit at most."], "energy_over_the_polar_phase_meV_per_formula_unit": {"monoclinic (P2₁/c)": {"r²SCAN+rVV10": -1.7, "r²SCAN": -14.2, "PBEsol": -15.2, "LDA": -2.0, "HSE06": -20.9, "methods_agree_on_the_sign": "too close to tell"}, "antipolar orthorhombic (Pbca)": {"r²SCAN+rVV10": -34.0, "r²SCAN": -29.0, "PBEsol": -31.1, "LDA": -34.7, "HSE06": -26.2, "methods_agree_on_the_sign": "yes"}, "tetragonal (P4₂/nmc)": {"r²SCAN+rVV10": -5.1, "r²SCAN": -2.7, "PBEsol": -7.3, "LDA": -23.3, "HSE06": -3.5, "methods_agree_on_the_sign": "yes"}, "best-oriented polar": {"r²SCAN+rVV10": -22.6, "r²SCAN": -21.4, "PBEsol": -22.0, "LDA": -23.5, "HSE06": -21.2, "methods_agree_on_the_sign": "yes"}}, "lowest_of_these": {"r²SCAN+rVV10": "antipolar", "r²SCAN": "antipolar", "PBEsol": "antipolar", "LDA": "antipolar", "HSE06": "antipolar"}, "changes": {"from": "ZrO2 with La on 6.25% of the cation sites and compensating vacancies on 1.56% of the O sites, as a (001) film at 0% biaxial strain", "the monoclinic (P2₁/c) phase's energy over that of the polar phase in the film's named orientation, in meV per formula unit": {"r²SCAN+rVV10": 5.0, "r²SCAN": 4.1, "PBEsol": 6.9, "LDA": 8.5, "HSE06": 5.8, "methods_agree_on_the_sign": "yes"}, "the antipolar orthorhombic (Pbca) phase's energy over that of the polar phase in the film's named orientation, in meV per formula unit": {"r²SCAN+rVV10": -28.8, "r²SCAN": -27.9, "PBEsol": -28.0, "LDA": -29.3, "HSE06": -27.7, "methods_agree_on_the_sign": "yes"}, "the tetragonal (P4₂/nmc) phase's energy over that of the polar phase in the film's named orientation, in meV per formula unit": {"r²SCAN+rVV10": -11.3, "r²SCAN": -11.0, "PBEsol": -13.7, "LDA": -19.1, "HSE06": -12.4, "methods_agree_on_the_sign": "yes"}, "the best-oriented polar phase's energy over that of the polar phase in the film's named orientation, in meV per formula unit": {"r²SCAN+rVV10": -22.6, "r²SCAN": -21.4, "PBEsol": -22.0, "LDA": -23.5, "HSE06": -21.2, "methods_agree_on_the_sign": "yes"}, "the polar phase's gap, in eV": {"r²SCAN+rVV10": 0.09, "r²SCAN": 0.07, "PBEsol": 0.05, "LDA": 0.06, "HSE06": 0.1, "methods_agree_on_the_sign": "yes"}, "the polar phase's last filled and first empty levels, in eV": {"HSE06": [0.05, 0.14]}}, "phases": {"polar orthorhombic (Pca2₁)": {"search": "PET-MAD relaxed 17 starts, of which 17 kept this phase, and r²SCAN+rVV10 refined 1.", "r²SCAN+rVV10": {"a_b_c_A": [5.194, 4.985, 5.2], "angles_deg": [89.8, 90.0, 90.0], "volume_per_cation_site_A3": 33.66, "by_element": {"La": {"coordination": 6.5, "bond_A": 2.386, "bader_charge_e": 2.13}, "Zr": {"coordination": 6.6, "bond_A": 2.13, "bader_charge_e": 2.68}, "O": {"coordination": 3.3, "bond_A": 2.133, "bader_charge_e": -1.34}}, "mean_anion_shifts_from_fluorite_A": {"tetragonal_along_a": 0.34, "polar_along_c": 0.295, "antipolar_along_c": 0.293}, "mean_stress_in_the_plane_GPa": -8.6, "rms_shift_from_the_pure_phase_A": 0.15}, "r²SCAN": {"a_b_c_A": [5.211, 4.997, 5.213], "angles_deg": [89.7, 90.0, 90.0]}, "PBEsol": {"a_b_c_A": [5.179, 4.975, 5.189], "angles_deg": [89.7, 89.9, 90.0]}, "LDA": {"a_b_c_A": [5.134, 4.941, 5.153], "angles_deg": [89.7, 89.9, 90.0]}, "gap_eV": {"r²SCAN+rVV10": 3.93, "r²SCAN": 3.95, "PBEsol": 3.44, "LDA": 3.43, "HSE06": 5.0}, "lowest_sites_found": [{"what": "anion vacancy", "bonded_sites": ["La", "Zr", "Zr"], "nearest_dopant_A": 2.0}]}, "monoclinic (P2₁/c)": {"search": "PET-MAD relaxed 18 starts, of which 18 kept this phase, and r²SCAN+rVV10 refined 1.", "r²SCAN+rVV10": {"a_b_c_A": [5.194, 4.985, 5.368], "angles_deg": [97.2, 90.1, 90.0], "volume_per_cation_site_A3": 34.47, "by_element": {"La": {"coordination": 6.0, "bond_A": 2.35, "bader_charge_e": 2.13}, "Zr": {"coordination": 6.5, "bond_A": 2.125, "bader_charge_e": 2.67}, "O": {"coordination": 3.3, "bond_A": 2.129, "bader_charge_e": -1.34}}, "mean_stress_in_the_plane_GPa": -8.7}, "r²SCAN": {"a_b_c_A": [5.211, 4.997, 5.409], "angles_deg": [97.5, 90.1, 90.0]}, "PBEsol": {"a_b_c_A": [5.179, 4.975, 5.379], "angles_deg": [97.6, 90.1, 90.0]}, "LDA": {"a_b_c_A": [5.134, 4.941, 5.323], "angles_deg": [97.6, 90.1, 90.0]}, "gap_eV": {"r²SCAN+rVV10": 4.01, "r²SCAN": 4.03, "PBEsol": 3.52, "LDA": 3.49, "HSE06": 5.06}, "last_filled_and_first_empty_levels'_shifts_from_the_polar_phase_eV": {"HSE06": [-0.06, 0.0]}, "lowest_sites_found": [{"what": "anion vacancy", "bonded_sites": ["La", "Zr", "Zr"], "nearest_dopant_A": 2.0}]}, "antipolar orthorhombic (Pbca)": {"search": "PET-MAD relaxed 18 starts, of which 18 kept this phase, and r²SCAN+rVV10 refined 1.", "r²SCAN+rVV10": {"a_b_c_A": [5.194, 4.985, 5.299], "angles_deg": [90.2, 90.2, 90.0], "volume_per_cation_site_A3": 34.3, "by_element": {"La": {"coordination": 6.5, "bond_A": 2.392, "bader_charge_e": 2.14}, "Zr": {"coordination": 6.7, "bond_A": 2.147, "bader_charge_e": 2.68}, "O": {"coordination": 3.3, "bond_A": 2.151, "bader_charge_e": -1.34}}, "mean_stress_in_the_plane_GPa": -0.1}, "r²SCAN": {"a_b_c_A": [5.211, 4.997, 5.309], "angles_deg": [90.2, 90.2, 90.0]}, "PBEsol": {"a_b_c_A": [5.179, 4.975, 5.286], "angles_deg": [90.2, 90.2, 90.0]}, "LDA": {"a_b_c_A": [5.134, 4.941, 5.247], "angles_deg": [90.2, 90.2, 90.0]}, "gap_eV": {"r²SCAN+rVV10": 3.97, "r²SCAN": 4.03, "PBEsol": 3.52, "LDA": 3.48, "HSE06": 5.04}, "last_filled_and_first_empty_levels'_shifts_from_the_polar_phase_eV": {"HSE06": [-0.09, -0.05]}, "lowest_sites_found": [{"what": "anion vacancy", "bonded_sites": ["La", "Zr", "Zr"], "nearest_dopant_A": 2.0}]}, "tetragonal (P4₂/nmc)": {"search": "PET-MAD relaxed 18 starts, of which 18 kept this phase, and r²SCAN+rVV10 refined 4.", "r²SCAN+rVV10": {"a_b_c_A": [5.194, 4.985, 5.255], "angles_deg": [89.9, 89.1, 90.0], "volume_per_cation_site_A3": 34.01, "by_element": {"La": {"coordination": 7.2, "bond_A": 2.411, "bader_charge_e": 2.14}, "Zr": {"coordination": 6.5, "bond_A": 2.141, "bader_charge_e": 2.69}, "O": {"coordination": 3.3, "bond_A": 2.149, "bader_charge_e": -1.35}}, "mean_stress_in_the_plane_GPa": -3.5, "rms_shift_from_the_pure_phase_A": 0.19, "share_of_Hf_and_Zr_with_eight_bonds_of_those_that_vacancies_allow": 0.84}, "r²SCAN": {"a_b_c_A": [5.211, 4.997, 5.298], "angles_deg": [89.5, 88.6, 90.0]}, "PBEsol": {"a_b_c_A": [5.179, 4.975, 5.233], "angles_deg": [89.9, 89.2, 90.0]}, "LDA": {"a_b_c_A": [5.134, 4.941, 5.159], "angles_deg": [90.0, 89.3, 90.0]}, "gap_eV": {"r²SCAN+rVV10": 4.48, "r²SCAN": 4.53, "PBEsol": 3.97, "LDA": 3.84, "HSE06": 5.61}, "last_filled_and_first_empty_levels'_shifts_from_the_polar_phase_eV": {"HSE06": [-0.09, 0.52]}, "lowest_sites_found": [{"what": "anion vacancy", "bonded_sites": ["La", "Zr", "Zr", "Zr"], "nearest_dopant_A": 2.1}]}, "best-oriented polar": {"search": "PET-MAD relaxed 18 starts, of which 18 kept this phase, and r²SCAN+rVV10 refined 1.", "r²SCAN+rVV10": {"a_b_c_A": [5.194, 4.985, 5.322], "angles_deg": [90.1, 89.9, 90.0], "volume_per_cation_site_A3": 34.45, "by_element": {"La": {"coordination": 6.5, "bond_A": 2.395, "bader_charge_e": 2.14}, "Zr": {"coordination": 6.6, "bond_A": 2.142, "bader_charge_e": 2.68}, "O": {"coordination": 3.3, "bond_A": 2.146, "bader_charge_e": -1.34}}, "mean_stress_in_the_plane_GPa": -1.1}, "r²SCAN": {"a_b_c_A": [5.211, 4.997, 5.338]}, "PBEsol": {"a_b_c_A": [5.179, 4.975, 5.307], "angles_deg": [90.1, 89.9, 90.0]}, "LDA": {"a_b_c_A": [5.134, 4.941, 5.263], "angles_deg": [90.1, 89.9, 90.0]}, "gap_eV": {"r²SCAN+rVV10": 3.92, "r²SCAN": 3.95, "PBEsol": 3.46, "LDA": 3.44, "HSE06": 4.98}, "last_filled_and_first_empty_levels'_shifts_from_the_polar_phase_eV": {"HSE06": [-0.06, -0.07]}}, "non-polar orthorhombic (Pbcn)": {"not_found": "It wasn't found without stress, so it wasn't tried as a film."}}, "r²SCAN+rVV10_structure_of_the_polar_phase": {"cell_A": [[10.388, 0.0, 0.0], [0.0, 9.97, 0.0], [0.002, 0.041, 10.401]], "fractional_positions": {"La": "0.0090 0.9985 0.0103; 0.2482 0.4879 0.2493", "Zr": "0.0160 0.0105 0.4984; 0.9787 0.2479 0.2553; 0.9810 0.2416 0.7520; 0.0128 0.5124 0.0017; 0.0150 0.5132 0.5020; 0.9869 0.7392 0.2524; 0.9815 0.7376 0.7450; 0.2385 0.0192 0.2579; 0.2324 0.0067 0.7451; 0.2621 0.2339 0.9840; 0.2648 0.2394 0.5086; 0.2329 0.5118 0.7466; 0.2660 0.7403 0.9944; 0.2650 0.7445 0.4991; 0.5145 0.0081 0.0028; 0.5173 0.0067 0.5036; 0.5039 0.2367 0.2605; 0.4863 0.2405 0.7530; 0.5124 0.5123 0.9939; 0.5132 0.5136 0.4953; 0.4829 0.7479 0.2463; 0.4830 0.7416 0.7473; 0.7407 0.0084 0.2502; 0.7348 0.0080 0.7519; 0.7626 0.2453 0.0007; 0.7669 0.2422 0.5046; 0.7303 0.5159 0.2492; 0.7307 0.5096 0.7461; 0.7648 0.7362 0.9934; 0.7649 0.7427 0.4991", "O": "0.1438 0.1682 0.1367; 0.1201 0.1584 0.3796; 0.1280 0.1472 0.6257; 0.1253 0.1543 0.8673; 0.0467 0.4210 0.1899; 0.1805 0.4133 0.4634; 0.0604 0.4173 0.6976; 0.1934 0.4201 0.9668; 0.1233 0.6666 0.1184; 0.1189 0.6485 0.3779; 0.1315 0.6476 0.6238; 0.1174 0.6403 0.8706; 0.0699 0.9218 0.2230; 0.1930 0.9244 0.4450; 0.0640 0.9102 0.6791; 0.1923 0.9037 0.9145; 0.3841 0.1408 0.1290; 0.3755 0.1112 0.3783; 0.3841 0.1071 0.6259; 0.3705 0.0971 0.8739; 0.4156 0.3540 0.4086; 0.3124 0.3349 0.6918; 0.4306 0.3406 0.9294; 0.3867 0.6200 0.1164; 0.3737 0.6190 0.3776; 0.3786 0.6027 0.6232; 0.3678 0.6042 0.8699; 0.3216 0.8609 0.1671; 0.4328 0.8481 0.4239; 0.3195 0.8398 0.6759; 0.4402 0.8380 0.9274; 0.6352 0.1449 0.1285; 0.6237 0.1433 0.3823; 0.6336 0.1456 0.6297; 0.6133 0.1456 0.8803; 0.5361 0.4146 0.1770; 0.6722 0.4053 0.4228; 0.5625 0.4086 0.6729; 0.6786 0.4111 0.9272; 0.6305 0.6464 0.1237; 0.6170 0.6494 0.3731; 0.6282 0.6455 0.6214; 0.6182 0.6468 0.8707; 0.5700 0.9159 0.1829; 0.6849 0.9102 0.4282; 0.5664 0.9104 0.6791; 0.6834 0.9138 0.9337; 0.8750 0.1212 0.1377; 0.8685 0.1062 0.3806; 0.8821 0.1042 0.6260; 0.8575 0.1159 0.8708; 0.8000 0.3460 0.1835; 0.9287 0.3442 0.4349; 0.8139 0.3409 0.6804; 0.9368 0.3372 0.9395; 0.8766 0.6080 0.1226; 0.8654 0.6061 0.3717; 0.8777 0.6031 0.6224; 0.8653 0.5928 0.8714; 0.8283 0.8502 0.1658; 0.9345 0.8372 0.4360; 0.8121 0.8387 0.6768; 0.9229 0.8239 0.9117"}}, "notes_on_the_results": {"doubts": ["Of the Hf and Zr that could have eight bonds in the tetragonal cell, fewer keep them in r²SCAN (53%) than in r²SCAN+rVV10 (84%). So that cell has distorted there, and part of the difference between the functionals is one of structure."]}, "run_times": ["one phase's search with PET-MAD, and its r²SCAN+rVV10 relaxations in our DFT code, 10 runs (95 atoms): 494 to 3,604 s each on 4 vCPUs (AMD EPYC).", "tighter r²SCAN+rVV10 relaxations of the phases in our DFT code, 6 runs (95 atoms): 55 to 87 s each on 8 vCPUs (AMD EPYC, AMD EPYC 9755).", "one phase's r²SCAN+rVV10 relaxations in our DFT code as a clamped film, with starts and steps from PET-MAD, 5 runs (95 atoms): 189 to 546 s each on 4 vCPUs (AMD EPYC).", "r²SCAN+rVV10 single points in our DFT code, with a search for lower electronic states and Bader charges (95 atoms): 486 s on 16 vCPUs (AMD EPYC).", "the phases, bands and saddle relaxed again in r²SCAN, in our DFT code, with steps from PET-MAD (95 atoms): 851 s on 8 vCPUs (AMD EPYC 9755).", "tighter r²SCAN relaxations of the phases in our DFT code (95 atoms): 379 s on 8 vCPUs (Intel Xeon 6975P-C).", "r²SCAN single points in our DFT code, with a search for lower electronic states (95 atoms): 648 s on 8 vCPUs (AMD EPYC 9755).", "the phases, bands and saddle relaxed again in PBEsol, in our DFT code, with steps from PET-MAD (95 atoms): 824 s on 8 vCPUs (AMD EPYC 9755).", "tighter PBEsol relaxations of the phases in our DFT code (95 atoms): 213 s on 8 vCPUs (Intel Xeon 6975P-C).", "PBEsol single points in our DFT code, with a search for lower electronic states (95 atoms): 195 s on 8 vCPUs (Intel Xeon 6975P-C).", "the phases, bands and saddle relaxed again in LDA, in our DFT code, with steps from PET-MAD (95 atoms): 775 s on 8 vCPUs (AMD EPYC 9755).", "tighter LDA relaxations of the phases in our DFT code (95 atoms): 185 s on 8 vCPUs (AMD EPYC 9755).", "LDA single points in our DFT code, with a search for lower electronic states (95 atoms): 130 s on 8 vCPUs (AMD EPYC 9755).", "HSE06 single points in our DFT code, with a search for lower electronic states (95 atoms): 55 s on one H100."]}